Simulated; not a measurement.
{"formula": "Cu2ZnSiSe4", "space_group": "I-42m", "property": "electronic permittivity and Born charges", "method": {"name": "HSE06 perturbation theory, with the ions held, on the structure from r²SCAN", "program": "dft", "known_error": "In our tests of HSE06 on 19 crystals without moments, the electronic permittivity was typically 2% from the measured one, and at worst 35% too low."}, "notes": ["Those differ slightly, which adds to the error of any difference between the runs, and can by itself fail a check.", "The indices and the reflectance, at normal incidence, hold well below the gap and above the vibrations, and the polarisability is by Clausius and Mossotti's relation. A single permittivity is a mean over directions, and the single index and the reflectance follow from the mean electronic permittivity. The principal indices are listed lowest first, and the birefringence is their spread.", "Tensors have x along a and y in the plane of a and b, and a Born tensor is that of the atom at its site's listed position, with a row for each direction of the field.", "The structure's stability wasn't tested in HSE06.", "The remaining notes are on the crystal's structure and ground state.", "r²SCAN puts Cu's and Ag's filled d levels too high, so such a compound's gap is typically 0.6 to 1.1 eV too narrow, and can close."], "caution": "Some of these results are doubtful; see the notes after them.", "values": {"electronic_permittivity": 7.16, "refractive_index": 2.68, "principal_refractive_indices": [2.655, 2.655, 2.717], "birefringence": 0.062, "reflectance_below_the_gap": 0.208, "electronic_polarisability_Å3_per_formula_unit": 27.1, "electronic_permittivity_tensor": [[7.05, 0, 0], [0, 7.05, 0], [0, 0, 7.38]], "born_charges_e": [{"site": "Cu", "mean": 0.85, "tensor": [[0.82, -0.07, 0], [0.07, 0.82, 0], [0, 0, 0.92]]}, {"site": "Zn", "mean": 2.21, "tensor": [[2.51, 0, 0], [0, 2.51, 0], [0, 0, 1.6]]}, {"site": "Si", "mean": 2.63, "tensor": [[2.67, 0, 0], [0, 2.67, 0], [0, 0, 2.56]]}, {"site": "Se", "mean": -1.64, "tensor": [[-1.71, -0.64, 0.11], [-0.64, -1.71, 0.11], [0.14, 0.14, -1.5]]}]}, "structure": {"cell": {"a": 5.521, "c": 11.083}, "sites": [["Cu", "4d", 0, 0.5, 0.25], ["Zn", "2a", 0, 0, 0], ["Si", "2b", 0, 0, 0.5], ["Se", "8i", 0.2367, 0.2367, 0.3748]], "relaxed_in": "r²SCAN", "starting_structure": "a calculated one from the Materials Project"}, "ground_state": {"method": "r²SCAN", "program": "dft", "energy_above_hull_meV_per_atom": 6, "magnetic_order": "none"}, "notes_on_the_results": {"notes": ["The field's first k-mesh was too coarse, so HSE06's response is from a finer one.", "Where the gap without exact exchange is narrow or closed, as it is here, HSE06's electronic permittivity can be far off.", "The remaining notes are on the crystal's structure and ground state.", "Another structure of this formula, one from the Materials Project in space group I-4, lies 6 meV per atom below the crystal."]}, "run_times": {"this_property": ["HSE06 single point (8 atoms, 75 k-points): 19 s on 16 vCPUs (AMD EPYC).", "HSE06 DFPT permittivity and Born charges with their ground state (8 atoms, 75 k-points): 9.6 min on 32 vCPUs (AMD EPYC).", "r²SCAN DFPT permittivity and Born charges with their ground state (8 atoms, 75 k-points): 3.3 min on 4 vCPUs (AMD EPYC).", "r²SCAN DFPT permittivity and Born charges with their ground state (8 atoms, 245 k-points, 980-point k-mesh for the density and further k-points of its own for the field's response): 49 s on 16 vCPUs (AMD EPYC).", "HSE06 DFPT permittivity and Born charges with their ground state (8 atoms, 245 k-points, further k-points of its own for the field's response): 2.2 min on 32 vCPUs (AMD EPYC).", "Together these used 6.8 vCPU-hours."]}}